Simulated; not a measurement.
{"formula": "Na3LiTi2F12", "space_group": "P-42_1c", "property": "relaxed structure and formation energy", "method": {"name": "r²SCAN", "program": "dft", "known_error": "On oxides and halides in our tests, it missed measured formation enthalpies by 0.07 eV per atom and volumes by 1% on average. Its competing phases and elements may have used any of our builds. Put on one zero, their energies agreed within 0.13 meV per atom in nine of ten, but about one magnetic run in fifty ended in another state."}, "notes": ["A learned potential took the relaxation's first steps, and DFT finished it. No distortion of lower symmetry was looked for, except any that an order of spins or orbitals brings, so the crystal may be unstable against one.", "The hull is built from a list of measured and predicted phases of these elements, in the same method. Most of those were relaxed by a learned potential and then loosely by DFT, which in a few left the potential's cell as it was.", "In our tests the cohesive energies of 22 transition metals missed by 0.4 eV per atom on average, and a compound carries its elements' errors in proportion.", "A label such as Na1 counts that element's sites, in the structure's order.", "The formation energy is relative to bcc Na, bcc Li, ω-Ti (lower in r²SCAN than its usual form) and F₂ molecules.", "Our list of phases has no other structure of this formula, so none was compared.", "The relaxed crystal is itself among the listed phases, one from the Materials Project.", "The gap of a halide in r²SCAN is typically 25 to 35% too narrow, by our tests."], "structure": {"cell": {"a": 5.102, "c": 17.914}, "sites": [["Na", "2a", 0, 0, 0], ["Na", "4d", 0, 0.5, 0.1898], ["Li", "2b", 0, 0, 0.5], ["Ti", "4d", 0, 0.5, 0.375], ["F", "8e", 0.1489, 0.2956, 0.3004], ["F", "8e", 0.1538, 0.2816, 0.4493], ["F", "8e", 0.2106, 0.7956, 0.8847]], "relaxed_in": "r²SCAN", "before_relaxation": {"source": "a calculated one from the Materials Project", "space_group": "P-42_1c", "cell": {"a": 5.241, "c": 18.463}, "sites": [["Na", "2a", 0, 0, 0], ["Na", "4d", 0, 0.5, 0.1892], ["Li", "2b", 0, 0, 0.5], ["Ti", "4d", 0, 0.5, 0.3756], ["F", "8e", 0.1473, 0.2989, 0.3025], ["F", "8e", 0.1503, 0.286, 0.449], ["F", "8e", 0.2086, 0.7905, 0.8836]]}}, "values": {"formation_energy_eV_per_atom": -3.478, "energy_above_hull_meV_per_atom": 0, "cohesive_energy_eV_per_atom": 4.85, "band_gap_eV": 5.54, "gap_is_direct": false, "least_direct_gap_eV": 5.56, "density_g_per_cm3": 2.85, "volume_Å3_per_atom": 12.95, "magnetic_order": "none", "dimensions_of_bonding": 3, "is_polar": false, "nearest_neighbours_Å": {"Ti–F": 1.86, "Li–F": 1.87, "Na–F": 2.25}, "neighbours": {"Na1": "8 F (4 at 2.28 and 4 at 2.55 Å) [distorted NaF₈ triangular dodecahedron]", "Na2": "6 F (2 at 2.25, 2 at 2.35 and 2 at 2.36 Å) [NaF₆ octahedron, angles 66 to 107°]", "Li": "4 F at 1.87 Å [LiF₄ tetrahedron, angles 104 to 122°]", "Ti": "6 F (4 at 1.86 and 2 at 1.90 Å) [TiF₆ octahedron, angles 86 to 94°]", "F1": "1 Ti at 1.86 Å and 2 Na at 2.35 and 2.36 Å", "F2": "1 Li at 1.87 Å, 1 Ti at 1.90 Å and 1 Na at 2.28 Å", "F3": "1 Ti at 1.86 Å and 2 Na at 2.25 and 2.55 Å"}, "shortest_distances_of_other_pairs_Å": {"Na–Ti": 3.32, "Li–Ti": 3.39, "Na–Li": 3.61}, "lowest_mixture_of_other_formulas": [{"formula": "Na2TiF6", "space_group": "P321", "share_of_atoms": 0.75, "formation_energy_eV_per_atom": -3.466, "structure_is_from": "the Materials Project"}, {"formula": "Li2TiF6", "space_group": "P4_2/mnm", "share_of_atoms": 0.25, "formation_energy_eV_per_atom": -3.507, "structure_is_from": "the Materials Project"}], "energy_above_that_mixture_meV_per_atom": -2}, "notes_on_the_results": {"notes": ["Through its 8 F, Na1 shares edges with 4 Ti, and corners with 4 Na and 4 Li. Through its 6 F, Na2 shares an edge with 1 Ti, and corners with 6 Na (Na–F–Na 125 to 126°) and 4 Ti. Through its 4 F, Li shares corners with 4 Na and 4 Ti. Through its 6 F, Ti shares edges with 3 Na, and corners with 4 Na and 2 Li.", "No moments survive from a start with parallel spins.", "The band gap is indirect, from a point near k = (0.26, 0, 0.5) to Γ. The least direct gap lies at a point near k = (0.18, 0, 0). Here k is in the reciprocal axes of the conventional cell."]}, "run_times": {"relaxation_and_ground_state": ["The learned potential PET-MAD, first guess at the structure, which DFT may not use (36 atoms): 14 s on 4 vCPUs (AMD EPYC).", "r²SCAN single point (36 atoms, 32 k-points, spin-polarised): 60 s on 4 vCPUs (Intel Xeon).", "r²SCAN single point (36 atoms, 100 k-points): 18 s on 16 vCPUs (Intel Xeon).", "r²SCAN relaxation (36 atoms, 32 k-points, 4 steps): 24 s on 16 vCPUs (Intel Xeon).", "r²SCAN single point with band energies, 2 runs (36 atoms, 32 k-points): 20 s (bands at 25 k-points) and 25 s (bands at 17 k-points) on 16 vCPUs (Intel Xeon).", "Together these used 28 vCPU-minutes."]}}